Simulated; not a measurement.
{"material": "Zn(0001) on ZrO₂(001) (baddeleyite structure)", "family": "metal films on oxides and halides", "design": {"metal": "Zn(0001)", "substrate": "ZrO2(001)"}, "interface": "Zn(0001) on ZrO₂(001) (baddeleyite structure)", "metal_structure": "hcp", "model": "A clean film on a clean face, at 0 K. It is strained to a common cell with at least six of its atoms to a layer, and never to a smaller one or a multiple of that, even where the two lattices match, so it usually meets the face at many different sites. The work of adhesion is the work to part them, or twice the metal's surface energy if that is less. The contact angle follows from it by the Young–Dupré equation.", "method": "r²SCAN+rVV10 with PAW at 450 eV, in the DFT code. The learned potential PET-MAD searched for the face's reconstruction and the film's placing, and DFT relaxed the lowest that it found, with the ceramic's lower half held and the film's outer layers rigid. There is no dipole correction. Each material's crystal and surface energy, and an insulator's band edges, were calculated once beforehand, and aren't among this design's timed runs.", "check_against_measurements": {"summary": "The work of adhesion was compared with published wetting, mostly read at second hand (Harding 1970, Ogino 1973, Li 1992, Gladkikh 2015, and others). Nearly all is of liquid drops, whose works were divided by 0.78, the median ratio of the liquids' measured tensions to the calculated surface energies. On 46 pairs, changes were 0.73 J/m² off, against 0.84 for predicting none, but changes of substrate alone were no better than predicting none, and Fe, Co and Ni on silica came out about 1 J/m² too low. So the least change is supported only for a change of metal. A single contact angle, fitted to all pairs, does better, at 0.60. Pairs that reacted in the laboratory were left out, though some are allowed here, such as Ti on MgO. The angle was not scored, and the height and the barrier are unchecked. Three pairs that were found later, on Y₂O₃ and BaTiO₃, were missed by 0.4 to 0.6 J/m², and leave those figures nearly as they are. Only 16 of the listed crystals were compared, so the rest are unchecked, as are films of Sb, Bi and compounds.", "properties": {"work of adhesion": {"bar": "missed, with an error in a change of 0.73 J/m² where at most 0.45 was allowed, and 73% of signs right where 80% were needed", "least_change_taken_as_resolved": "0.8 J/m²"}}, "failed": {"a work of adhesion's change between two substrates": "an error in a change of 0.68 J/m², against a bar of 0.45 and 0.60 for predicting no change"}}, "warnings": ["A barrier below about 1 eV may be no barrier at all, since r²SCAN's Fermi level stops near its own conduction edge, which lies up to 0.8 eV below HSE06's."], "work_of_adhesion_J_per_m2": 0.64, "work_to_part_J_per_m2": 0.64, "work_to_part_before_sides_relax_J_per_m2": 0.9, "work_to_part_by_PET_MAD_J_per_m2": 0.54, "contact_angle_degrees": 84, "metal_surface_energy_J_per_m2": 0.58, "ceramic_surface_energy_mean_of_both_faces_J_per_m2": 1.85, "first_layer_above_highest_ceramic_atom_angstrom": 2.17, "first_layer_to_nearest_ceramic_atom": {"Zn–O": {"least_angstrom": 2.11, "mean_angstrom": 2.77}, "Zn–Zr": {"least_angstrom": 3.23, "mean_angstrom": 3.54}}, "in_the_top_angstrom_of_a_cell_of_the_bare_face": "2 O and 1 Zr", "area_angstrom2": 80.5, "film_principal_strains": [0.0262, -0.0552], "angle_as_laid_between_film_shortest_in_plane_bond_and_face_shortest_repeat_degrees": 0.0, "k_mesh": [5, 2, 1], "electron_barrier_with_HSE06_edges_eV": 0.76, "ceramic_HSE06_gap_on_its_mesh_eV": 5.23, "barrier_range_over_the_middle_atoms_eV": 0.48, "barrier_definition": "The bulk's HSE06 conduction edge, lined up on the electrostatic potential at the slab's middle atoms, less the slab's r²SCAN+rVV10 Fermi level. The range is the span of those atoms' line-ups. That span is between single sites of a thin, relaxed slab, and isn't the mean's error. In 173 test designs the innermost atoms alone moved the mean by at most about 0.25 eV.", "bulk_HSE06_and_r2SCAN_edges_seconds_on_16_CPUs": 103, "crystals": ["ZrO₂ is indexed in P21/c, with a = 5.131 Å, b = 5.232 Å, c = 5.290 Å, β = 99.2°, as DFT relaxed it."], "structure_relaxed_by_PET_MAD": {"cell_angstrom": [[5.131, 0.0, 0.0], [0.0, 15.697, 0.0], [0.0, 0.0, 30.772]], "elements": ["O", "O", "O", "O", "O", "O", "Zr", "Zr", "Zr", "Zr", "Zr", "Zr", "O", "O", "O", "O", "O", "O", "O", "O", "O", "O", "O", "O", "Zr", "Zr", "Zr", "Zr", "Zr", "Zr", "O", "O", "O", "O", "O", "O", "O", "O", "O", "O", "O", "O", "Zr", "Zr", "Zr", "Zr", "Zr", "Zr", "O", "O", "O", "O", "O", "O", "O", "O", "O", "O", "O", "O", "Zr", "Zr", "Zr", "Zr", "Zr", "Zr", "O", "O", "O", "O", "O", "O", "Zn", "Zn", "Zn", "Zn", "Zn", "Zn", "Zn", "Zn", "Zn", "Zn", "Zn", "Zn", "Zn", "Zn", "Zn", "Zn", "Zn", "Zn", "Zn", "Zn", "Zn", "Zn", "Zn", "Zn", "Zn", "Zn", "Zn", "Zn", "Zn", "Zn", "Zn", "Zn", "Zn", "Zn", "Zn", "Zn", "Zn", "Zn", "Zn", "Zn", "Zn", "Zn", "Zn", "Zn", "Zn", "Zn", "Zn", "Zn", "Zn", "Zn", "Zn", "Zn", "Zn", "Zn", "Zn", "Zn"], "positions_angstrom": [[1.502, 1.522, 5.5], [1.502, 6.755, 5.5], [1.502, 11.987, 5.5], [3.831, 4.196, 5.853], [3.831, 9.428, 5.853], [3.831, 14.66, 5.853], [0.28, 0.241, 6.418], [0.28, 5.473, 6.418], [0.28, 10.706, 6.418], [2.656, 2.786, 6.655], [2.656, 8.018, 6.655], [2.656, 13.25, 6.655], [4.166, 1.551, 7.164], [4.166, 6.784, 7.164], [4.166, 12.016, 7.164], [1.073, 3.913, 7.59], [1.073, 9.145, 7.59], [1.073, 14.378, 7.59], [1.43, 1.223, 8.071], [1.43, 6.456, 8.071], [1.43, 11.688, 8.071], [3.413, 3.55, 8.598], [3.413, 8.782, 8.598], [3.413, 14.015, 8.598], [5.085, 2.394, 9.004], [5.085, 7.626, 9.004], [5.085, 12.858, 9.004], [2.214, 4.996, 9.369], [2.214, 10.229, 9.369], [2.214, 15.461, 9.369], [3.872, 0.945, 9.763], [3.872, 6.177, 9.763], [3.872, 11.41, 9.763], [0.624, 3.881, 10.402], [0.624, 9.114, 10.402], [0.624, 14.346, 10.402], [1.084, 1.333, 10.744], [1.091, 6.564, 10.758], [1.081, 11.794, 10.76], [2.988, 4.289, 11.278], [2.992, 9.516, 11.282], [2.99, 14.741, 11.27], [4.645, 0.22, 11.646], [4.646, 5.452, 11.652], [4.642, 10.688, 11.661], [1.754, 2.86, 12.024], [1.776, 8.082, 12.032], [1.76, 13.324, 12.024], [3.444, 1.684, 12.432], [3.493, 6.945, 12.445], [3.443, 12.144, 12.469], [0.251, 3.989, 13.002], [0.288, 9.217, 13.006], [0.253, 14.434, 12.981], [0.667, 1.296, 13.48], [0.727, 6.537, 13.539], [0.653, 11.759, 13.543], [2.636, 3.67, 13.903], [2.68, 8.913, 13.945], [2.636, 14.155, 13.903], [4.196, 2.449, 14.289], [4.24, 7.664, 14.324], [4.194, 12.933, 14.325], [1.454, 5.002, 14.737], [1.452, 10.241, 14.705], [1.446, 15.506, 14.683], [3.069, 1.045, 15.194], [3.199, 6.136, 15.147], [3.032, 11.538, 15.237], [0.183, 3.604, 15.554], [0.184, 8.91, 15.572], [0.06, 14.287, 15.525], [3.644, 5.842, 17.198], [6.232, 5.791, 17.836], [5.19, 8.061, 17.475], [3.988, 10.16, 18.36], [7.775, 7.945, 18.215], [6.581, 10.142, 18.252], [5.435, 12.292, 17.994], [4.447, 14.526, 17.424], [7.992, 12.179, 17.267], [7.124, 14.528, 17.942], [5.758, 16.708, 18.02], [4.882, 19.09, 17.529], [8.334, 16.848, 17.315], [7.522, 19.242, 18.044], [4.718, 4.893, 19.826], [7.336, 4.882, 20.548], [6.232, 7.094, 20.222], [5.233, 9.37, 20.567], [3.712, 7.084, 20.587], [7.792, 9.408, 20.577], [6.806, 11.772, 20.502], [5.614, 13.986, 19.954], [4.239, 11.742, 20.54], [8.224, 13.96, 20.555], [7.117, 16.175, 20.342], [5.942, 18.383, 20.036], [4.541, 16.174, 20.572], [8.54, 18.401, 20.559], [3.645, 5.726, 22.902], [6.211, 5.726, 22.902], [5.111, 7.968, 22.902], [4.012, 10.211, 22.902], [7.677, 7.968, 22.902], [6.577, 10.211, 22.902], [5.478, 12.453, 22.902], [4.378, 14.696, 22.902], [8.043, 12.453, 22.902], [6.944, 14.696, 22.902], [5.844, 16.938, 22.902], [4.745, 19.181, 22.902], [8.41, 16.938, 22.902], [7.31, 19.181, 22.902], [4.867, 4.979, 25.272], [7.432, 4.979, 25.272], [6.333, 7.221, 25.272], [5.233, 9.464, 25.272], [3.768, 7.221, 25.272], [7.799, 9.464, 25.272], [6.699, 11.706, 25.272], [5.6, 13.948, 25.272], [4.134, 11.706, 25.272], [8.165, 13.948, 25.272], [7.066, 16.191, 25.272], [5.966, 18.433, 25.272], [4.5, 16.191, 25.272], [8.532, 18.433, 25.272]]}, "structure_relaxed_by_DFT": {"cell_angstrom": [[5.131, 0.0, 0.0], [0.0, 15.697, 0.0], [0.0, 0.0, 30.772]], "elements": ["O", "O", "O", "O", "O", "O", "Zr", "Zr", "Zr", "Zr", "Zr", "Zr", "O", "O", "O", "O", "O", "O", "O", "O", "O", "O", "O", "O", "Zr", "Zr", "Zr", "Zr", "Zr", "Zr", "O", "O", "O", "O", "O", "O", "O", "O", "O", "O", "O", "O", "Zr", "Zr", "Zr", "Zr", "Zr", "Zr", "O", "O", "O", "O", "O", "O", "O", "O", "O", "O", "O", "O", "Zr", "Zr", "Zr", "Zr", "Zr", "Zr", "O", "O", "O", "O", "O", "O", "Zn", "Zn", "Zn", "Zn", "Zn", "Zn", "Zn", "Zn", "Zn", "Zn", "Zn", "Zn", "Zn", "Zn", "Zn", "Zn", "Zn", "Zn", "Zn", "Zn", "Zn", "Zn", "Zn", "Zn", "Zn", "Zn", "Zn", "Zn", "Zn", "Zn", "Zn", "Zn", "Zn", "Zn", "Zn", "Zn", "Zn", "Zn", "Zn", "Zn", "Zn", "Zn", "Zn", "Zn", "Zn", "Zn", "Zn", "Zn", "Zn", "Zn", "Zn", "Zn", "Zn", "Zn", "Zn", "Zn"], "positions_angstrom": [[1.502, 1.522, 5.5], [1.502, 6.755, 5.5], [1.502, 11.987, 5.5], [3.831, 4.196, 5.853], [3.831, 9.428, 5.853], [3.831, 14.66, 5.853], [0.28, 0.241, 6.418], [0.28, 5.473, 6.418], [0.28, 10.706, 6.418], [2.656, 2.786, 6.655], [2.656, 8.018, 6.655], [2.656, 13.25, 6.655], [4.166, 1.551, 7.164], [4.166, 6.784, 7.164], [4.166, 12.016, 7.164], [1.073, 3.913, 7.59], [1.073, 9.145, 7.59], [1.073, 14.378, 7.59], [1.43, 1.223, 8.071], [1.43, 6.456, 8.071], [1.43, 11.688, 8.071], [3.413, 3.55, 8.598], [3.413, 8.782, 8.598], [3.413, 14.015, 8.598], [5.085, 2.394, 9.004], [5.085, 7.626, 9.004], [5.085, 12.858, 9.004], [2.214, 4.996, 9.369], [2.214, 10.229, 9.369], [2.214, 15.461, 9.369], [3.872, 0.945, 9.763], [3.872, 6.177, 9.763], [3.872, 11.41, 9.763], [0.624, 3.881, 10.402], [0.624, 9.114, 10.402], [0.624, 14.346, 10.402], [1.078, 1.336, 10.71], [1.081, 6.573, 10.722], [1.074, 11.8, 10.727], [2.985, 4.297, 11.255], [2.986, 9.528, 11.262], [2.988, 14.748, 11.248], [4.643, 0.228, 11.661], [4.64, 5.47, 11.667], [4.638, 10.698, 11.679], [1.754, 2.862, 12.032], [1.763, 8.096, 12.048], [1.758, 13.327, 12.038], [3.442, 1.695, 12.396], [3.469, 6.955, 12.408], [3.443, 12.161, 12.428], [0.252, 4.009, 12.966], [0.272, 9.24, 12.982], [0.254, 14.456, 12.955], [0.668, 1.313, 13.451], [0.7, 6.554, 13.485], [0.653, 11.777, 13.51], [2.622, 3.662, 13.882], [2.657, 8.922, 13.925], [2.627, 14.162, 13.88], [4.19, 2.458, 14.296], [4.209, 7.67, 14.326], [4.19, 12.947, 14.324], [1.437, 5.014, 14.703], [1.44, 10.257, 14.722], [1.441, 15.515, 14.684], [3.076, 1.024, 15.149], [3.165, 6.128, 15.106], [3.019, 11.55, 15.182], [0.155, 3.641, 15.498], [0.17, 8.877, 15.524], [0.046, 14.294, 15.487], [3.629, 5.774, 17.208], [6.208, 5.745, 17.833], [5.171, 8.008, 17.473], [3.993, 10.174, 18.081], [7.738, 7.936, 17.993], [6.593, 10.167, 18.02], [5.439, 12.351, 17.898], [4.424, 14.599, 17.435], [7.982, 12.289, 17.274], [7.041, 14.592, 17.892], [5.818, 16.85, 17.855], [4.777, 19.171, 17.545], [8.378, 16.868, 17.313], [7.38, 19.164, 17.883], [4.894, 4.888, 20.056], [7.482, 4.897, 20.24], [6.359, 7.125, 20.167], [5.292, 9.372, 20.252], [3.812, 7.122, 20.273], [7.854, 9.386, 20.32], [6.787, 11.67, 20.267], [5.648, 13.898, 20.061], [4.207, 11.662, 20.278], [8.235, 13.897, 20.26], [7.135, 16.137, 20.205], [6.008, 18.354, 20.106], [4.551, 16.123, 20.222], [8.593, 18.357, 20.208], [3.675, 5.677, 22.58], [6.24, 5.677, 22.58], [5.141, 7.919, 22.58], [4.042, 10.162, 22.58], [7.706, 7.919, 22.58], [6.607, 10.162, 22.58], [5.507, 12.404, 22.58], [4.408, 14.646, 22.58], [8.073, 12.404, 22.58], [6.973, 14.646, 22.58], [5.874, 16.889, 22.58], [4.774, 19.131, 22.58], [8.439, 16.889, 22.58], [7.34, 19.131, 22.58], [4.896, 4.929, 24.95], [7.462, 4.929, 24.95], [6.362, 7.172, 24.95], [5.263, 9.414, 24.95], [3.797, 7.172, 24.95], [7.828, 9.414, 24.95], [6.729, 11.656, 24.95], [5.63, 13.899, 24.95], [4.164, 11.656, 24.95], [8.195, 13.899, 24.95], [7.095, 16.141, 24.95], [5.996, 18.384, 24.95], [4.53, 16.141, 24.95], [8.561, 18.384, 24.95]]}, "run_times": ["search of a film's placings with PET-MAD (128 atoms): 148 s on 16 vCPUs (AMD EPYC).", "r²SCAN+rVV10 relaxation of a slab, 5 runs (56 to 128 atoms): 52 to 411 s each on 16 vCPUs (AMD EPYC).", "r²SCAN+rVV10 levels of a slab (128 atoms): 91 s on 16 vCPUs (AMD EPYC)."]}